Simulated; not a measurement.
{"step": "BOC(CH3)(CHC(CH3)(O))* → acac* + B*", "abbreviations": {"acac": "acetylacetonate, C5H7O2"}, "face": "Cu(111)", "about": "Part of a network of reactions for the thermal atomic layer deposition of Cu on itself. The slab was cut from the crystal at rev-vdW-DF2's lattice (a = 3.608 Å), and is 6.2 Å thick, with its lowest 50% of atoms held. In rev-vdW-DF2's tests of this slab with Cl, CO and an adatom, a finer k-mesh than the energies' moved an energy of adsorption by up to 0.02 eV (1.4%), a wider cell (where the site was the same) by 0.03 eV (2.2%), and more held layers by 0.04 eV (3.0%), where the percentages are of those energies' mean size.", "method": "Plane-wave PAW DFT in our DFT code. rev-vdW-DF2 made the structures and vibrations, from starts that learned potentials proposed, and r²SCAN+rVV10, optB88-vdW and RPBE are single points on those structures. optB88-vdW is close kin to rev-vdW-DF2, so their agreement shows little, and RPBE has no dispersion, so it binds large fragments too weakly. A star marks what is adsorbed. Each fragment is alone in its cell on a clean face, where a film that grows is crowded and rough. Energies are electronic, with no zero-point energy unless they say so. The slab is Cu64, with its lowest 32 atoms held, in a cell of 0.90 nm² by 25 Å, with a dipole correction. Its k-mesh is 2×2 shifted for structures and 4×4 shifted for energies, which are extrapolated from a Gaussian smearing of 0.2 eV. Each energy had a search for lower electronic states. rev-vdW-DF2's also tested for a magnet, and the other methods have spin only where it found one. Wavenumbers are with the slab held still, so by the reduced mass the stretch of a bond to one of its atoms is too low, by up to about half where that atom is much the lighter. Reactants and products are each at their lowest found, and apart, from runs that aren't among those timed here. Atoms count as bonded within 1.22 times the sum of their covalent radii plus 0.1 Å, and hollows of different stacking aren't told apart.", "search": "The learned potential PET-MAD began 18 scans and 40 guesses with the bonds half made, and refined the lowest, which it also tried at 24 other places. Another learned potential climbed from 32 copies of the lowest tops. DFT tried 4 of the lowest paths, and a lower one may exist. Moves between sites and conformers are taken to be faster than the step. One calculator jumped between all these structures, which is the likely cause of any warning on its trajectory's energy.", "known_errors": ["Against 15 barriers of small molecules on Ru, Rh, Ir and NiAl, derived from measurements (three are those of functionals that match molecular beams, one of them RPBE), the mean absolute error was 0.41 eV (46% of the mean size) in rev-vdW-DF2, 0.50 (55%) in r²SCAN+rVV10, 0.35 (39%) in optB88-vdW and 0.16 (18%) in RPBE. On average rev-vdW-DF2 put the 7 from the gas 0.56 eV (77%) too low, the 5 splittings on the surface 0.29 eV (31%) too low and the 3 recombinations 0.28 eV (22%) too high. In rev-vdW-DF2, 29 differences between them of over 0.2 eV (0.87 on average) were 58% off, and 86% had the right sign. So rev-vdW-DF2 missed our pass mark (0.2 eV and 25%, with differences under 50% off and 85% right in sign). RPBE met it. Trends between faces are barely tested. No measured case had a halogen, a precursor or a large ligand, or was on Mo or a silicide.", "A random 162 steps were searched again on PET-MAD alone, about three times as hard and from another seed. In rev-vdW-DF2 its top was over 0.1 eV lower (about 14% of a typical barrier) in 24, and that much higher in 11. Only 10 of the lower ones were converged saddles that lead to the products, and those were at most 0.5 eV lower.", "As a test of the program alone, VASP made r²SCAN+rVV10 single points on the same structures for 1099 steps of smaller fragments without spin. Its barriers differed from our DFT code's by a mean 0.004 eV (0.6% of their mean size), and by at most 0.03."], "outcome": "The top is a saddle that was converged on DFT's forces, with a negative curvature along its mode. DFT relaxations from its two sides gave the structures before and after it. Those could stop at 0.05 eV/Å, so either may be a shelf and no true minimum.", "top_above_the_reactants_eV": {"rev-vdW-DF2": 2.06, "r²SCAN+rVV10": 1.87, "optB88-vdW": 2.09, "RPBE": 2.28, "range": "0.41 eV, 20% of their mean size (0.22 eV without RPBE)"}, "reaction_energy_eV": {"rev-vdW-DF2": 1.75, "r²SCAN+rVV10": 1.47, "optB88-vdW": 1.77, "RPBE": 2.05, "range": "0.58 eV, 33% of their mean size (0.30 eV without RPBE)", "signs": "agree"}, "rates": {"about": "By transition-state theory, at kT/h over the highest in free energy of the top and the two sides, with no tunnelling, diffusion or count of equivalent paths. Where two fragments meet, a constant is per site, and is to be multiplied by both coverages. The adsorbate's atoms vibrate harmonically on a rigid slab, with imaginary modes and those under 50 cm⁻¹ raised to that, which understates the entropy of what is loosely bound.", "°C": [200, 300, 400], "forward": {"rev-vdW-DF2_zero_point_change_to_the_top_eV": -0.04, "rev-vdW-DF2_prefactor_over_the_top_at_300_°C_per_s": "2.3e+12", "log10_rate_constant_per_s": {"rev-vdW-DF2": [-9.2, -5.4, -2.7], "r²SCAN+rVV10": [-7.2, -3.7, -1.3], "optB88-vdW": [-9.5, -5.7, -3.0], "RPBE": [-11.6, -7.4, -4.4], "range": [4.4, 3.7, 3.1], "range_without_RPBE": [2.3, 2.0, 1.7]}}, "backward": {"rev-vdW-DF2_zero_point_change_to_the_top_eV": -0.02, "rev-vdW-DF2_prefactor_over_the_top_at_300_°C_per_s": "3.4e+12", "log10_rate_constant_per_s": {"rev-vdW-DF2": [9.5, 10.0, 10.4], "r²SCAN+rVV10": [8.4, 9.1, 9.7], "optB88-vdW": [9.3, 9.9, 10.3], "RPBE": [10.2, 10.6, 10.9], "range": [1.8, 1.5, 1.2], "range_without_RPBE": [1.1, 0.9, 0.7]}}}, "in_rev-vdW-DF2": {"apart": {"BOC(CH3)(CHC(CH3)(O))*": "B to 3 Cu; O to 1 Cu", "B*": "B to 4 Cu", "acac*": "O to 2 Cu (×2)"}, "along_the_path": {"before": {"eV_against_the_top_on_the_structures_mesh": -2.01, "parting_B1–O2_Å": 1.35, "bonded": "B to 3 Cu; O to 1 Cu"}, "top": {"eV_against_the_top_on_the_structures_mesh": 0.0, "parting_B1–O2_Å": 2.33, "bonded": "B to 4 Cu; O to 1 Cu; O to 3 Cu"}, "after": {"eV_against_the_top_on_the_structures_mesh": -0.38, "parting_B1–O2_Å": 3.83, "bonded": "B to 4 Cu; O to 2 Cu (×2)"}}, "at_the_top": {"bonds_to_the_slab_Å": {"B1–Cu(s)": [1.88, 1.89, 2.12, 2.34], "O2–Cu(s)": [2.14], "O15–Cu(s)": [2.12, 2.16, 2.17]}, "own_bonds_Å": {"O2–C3": 1.27, "C3–C4": 1.51, "C3–C8": 1.42, "C8–C10": 1.39, "C10–C11": 1.5, "C10–O15": 1.31}, "bader_charge_e": -0.66, "bader_charges_e": {"B1": 0.02, "O2": -1.13, "C3": 0.82, "C4": 0.01, "C8": -0.04, "C10": 0.67, "C11": 0.01, "O15": -1.16}, "work_function_eV": {"clean": 5.02, "with_it": 3.96}, "d_band_centre_of_the_bonded_atoms_when_clean_eV": -2.44, "largest_move_of_a_slab_atom_Å": 0.3, "wavenumbers_cm-1": "98i 29 43 72 102 116 133 141 157 183 196 204 356 402 427 502 531 601 621 631 777 904 919 995 1000 1008 1012 1176 1225 1336 1337 1346 1410 1412 1423 1424 1480 1543 2918 2936 2966 3002 3041 3047 3098", "structure_Å": "B1 0.00 0.00 1.03; O2 1.88 -0.65 2.24; C3 2.25 -0.17 3.36; C4 1.17 -0.02 4.40; H5 1.55 0.26 5.38; H6 0.58 -0.95 4.47; H7 0.47 0.77 4.05; C8 3.57 0.24 3.68; H9 3.74 0.47 4.73; C10 4.65 0.44 2.83; C11 5.98 0.87 3.37; H12 6.23 1.87 2.98; H13 6.76 0.19 3.01; H14 6.00 0.90 4.47; O15 4.59 0.33 1.53; Cu(s) -1.67 0.95 0.14; Cu(s) -0.69 -1.41 -0.02; Cu(s) 0.81 1.31 -0.06; Cu(s) 1.87 -1.09 0.15; Cu(s) 5.94 1.05 0.05; Cu(s) 3.27 1.11 0.00; Cu(s) 4.52 -1.23 0.02"}}, "run_times": ["a search for a fragment's poses with the learned potential PET-MAD (79 atoms): 748 s on 16 vCPUs (Intel Xeon).", "a search for a step's saddles with the learned potential PET-MAD (79 atoms): 1,746 s on 16 vCPUs (Intel Xeon).", "rev-vdW-DF2 search for a saddle and its ends in our DFT code, with the learned potential PET-MAD choosing the steps, 2 runs (79 atoms): 555 to 948 s each on 16 vCPUs (AMD EPYC).", "rev-vdW-DF2 relaxation of a slab in our DFT code (64 atoms): 33 s on 16 vCPUs (AMD EPYC).", "rev-vdW-DF2 single point on a slab in our DFT code, with a search for lower electronic states, 3 runs (64 to 79 atoms): 22 to 420 s each on 16 vCPUs (AMD EPYC).", "r²SCAN+rVV10 single point on a slab in our DFT code, with a search for lower electronic states, 2 runs (64 to 79 atoms): 157 to 210 s each on 16 vCPUs (AMD EPYC).", "optB88-vdW single point on a slab in our DFT code, with a search for lower electronic states, 2 runs (64 to 79 atoms): 73 to 158 s each on 16 vCPUs (Intel Xeon).", "RPBE single point on a slab in our DFT code, with a search for lower electronic states, 2 runs (64 to 79 atoms): 50 to 83 s each on 16 vCPUs (AMD EPYC).", "searches for saddles and their ends with a learned potential, and not DFT (79 atoms): 30 s on one shared H100.", "rev-vdW-DF2 force constants of an adsorbate by finite differences in our DFT code, 3 runs (79 atoms): 507 to 872 s each on 16 vCPUs (AMD EPYC, Intel Xeon)."]}